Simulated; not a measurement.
{"formula": "LaPtCu", "space_group": "P-6m2", "property": "electric field gradients and quadrupole couplings", "method": {"name": "r²SCAN", "program": "dft", "known_error": "These runs use's own PAW data, which differ from the ground state's."}, "notes": ["The gradients are for atoms at rest. Vzz is the tensor's principal value of largest size. A coupling is the size of eQVzz/h, for the isotope's tabulated quadrupole moment Q (Stone, IAEA, INDC(NDS)-0833, 2021).", "Spin–orbit coupling is left out, which can move the gradients at and beside Pt. In our tests it moved some heavy elements' by next to nothing, and Bi's in Bi₂Se₃ by over half.", "We haven't compared a gradient at Pt with measurement, so the known error doesn't cover it."], "caution": "Some of these results are doubtful; see the notes after them.", "values": {"sites": {"La": {"Vzz_1e21_V_per_m2": -4.0, "asymmetry": 0.0, "isotope": "139La", "quadrupole_coupling_size_MHz": 19.9, "highest_NQR_line_MHz": 4.27}, "Pt": {"Vzz_1e21_V_per_m2": 22.7, "asymmetry": 0.0, "Vzz_axis": "along c"}, "Cu": {"Vzz_1e21_V_per_m2": 7.19, "asymmetry": 0.0, "isotope": "63Cu", "quadrupole_coupling_size_MHz": 38.2, "highest_NQR_line_MHz": 19.1}}}, "structure": {"cell": {"a": 4.363, "c": 3.932}, "sites": [["La", "1a", 0, 0, 0], ["Pt", "1d", "1/3", "2/3", 0.5], ["Cu", "1f", "2/3", "1/3", 0.5]], "relaxed_in": "r²SCAN", "starting_structure": "a calculated one from the Alexandria database"}, "ground_state": {"method": "r²SCAN", "program": "dft", "energy_above_hull_meV_per_atom": 49, "magnetic_order": "none"}, "notes_on_the_results": {"notes": ["By Löwdin's projections in the DFT code, Pt's d orbitals hold 9.14 electrons, and dxy + dx²−y² − (dxz + dyz)/2 − dz² is −0.03, with z along the axis of Vzz. These counts move charge from anions to cations, so they compare only between sites with like neighbours, and to about 0.03 electron. A positive imbalance makes Vzz more positive, but uneven p orbitals, which aren't counted, often outweigh it.", "The gradient at Pt is what is left of large parts that cancel.", "At La and Cu, a coarser mesh of k-points may change the gradient by up to a quarter, or by 0.04 × 10²¹ V/m² where it is small.", "The remaining notes are on the crystal's structure and ground state.", "Another structure of this formula, one from Alexandria in space group P6_3/mmc, lies 12 meV per atom below the crystal."]}, "run_times": {"this_property": ["r²SCAN single point with electric field gradients (3 atoms, 18,928 k-points): 64 s on 4 vCPUs (Intel Xeon).", "r²SCAN single point with electric field gradients on a coarser k-mesh as a check (3 atoms, 7,581 k-points): 33 s on 4 vCPUs (Intel Xeon).", "r²SCAN single point (3 atoms, 3,825 k-points): 26 s on 4 vCPUs (AMD EPYC).", "Together these used 8.2 vCPU-minutes."]}}